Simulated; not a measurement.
{"material": "amorphous SiO₂/largely crystalline HfO₂ with an oxide layer of 75% Sc and 25% Nb", "family": "dipole layers between amorphous silica and largely crystalline hafnia", "design": {"dopant": "Sc", "codopant": "Nb", "share": 25}, "added_cations_1e14_per_cm2": {"Nb": 1.81, "Sc": 5.44}, "method": "Learned potentials made this structure. NEP89 quenched the two films, and PET-MAD relaxed them, and then, with every mass set to 25 u, melted the middle of the stack at 5000 K, held it at 3200 K for 4.5 ps, cooled it to 1400 K in 9 ps and then to 100 K, and relaxed it. r²SCAN at 500 eV (PAW, Γ point, dipole correction) then relaxed it for up to 12 steps, towards 0.12 eV/Å. Atoms tagged 0 stayed where the potentials put them, and those tagged 2 moved as one body. The undoped stacks' and crystalline oxides' values were calculated beforehand in the DFT code, with the same PAW files. A threshold shift is the vacuum step of a blank, which is the same stack with a layer of HfO₂, less this stack's.", "check_against_measurements": "This method missed its check: for six elements, differences between mean shifts were 0.32 V off, where 0.25 was allowed and predicting no change gives 0.44. That supports a large change's direction, and not its size. The other quantities are unchecked. No measured shift was compared for Nb. Measured with Sc alone, in other stacks: −0.05 V for a whole film of its oxide, with fixed charge taken out (Adachi et al., ECS Transactions 11(4), 157, 2007).", "limits": "There is no silicon channel, gate metal or fixed charge, and the layer was put at the interface by hand. The potentials have no explicit long-range electrostatics. PET-MAD's energies favour large dipoles more than r²SCAN's do, so it probably exaggerates differences between layers. The slab's free faces can set its gap. The melt's height is fixed by an assumed volume for each oxide, which the added thickness mostly repeats.", "note": "This is one small glass. Its step scatters from glass to glass by 0.6 to 1.2 V, depending on the layer, so only the mean of many is a prediction. A state's shares are as the DFT code divides it among the atoms, and another division would give other shares.", "zero_of_the_shifts": "The blank only adds HfO₂ to HfO₂, which should shift nothing, yet its vacuum step lies 0.26 ± 0.05 V from that of the stack with no layer, for an unknown cause. So the zero of these shifts is unsure by about that much, and those from the blank were mostly more negative than the measured ones. This layer's mean shift is negative from the blank and positive from the stack with no layer, so the calculation doesn't show which way it moves a threshold.", "threshold_shift_of_all_cells_V": {"mean": -0.209, "standard_error": 0.058, "cells": 128, "mean_from_the_stack_with_no_layer": 0.055}, "r2SCAN": {"vacuum_step_hafnia_less_silica_eV": -1.925, "slab_gap_eV": 3.641, "highest_filled_state_shares": {"Si": 0.03, "O": 0.95, "Hf": 0.0, "Sc": 0.02, "Nb": 0.0}, "lowest_empty_state_shares": {"Si": 0.0, "O": 0.41, "Hf": 0.43, "Sc": 0.01, "Nb": 0.15}, "threshold_shift_V": 0.385, "largest_force_left_eV_per_angstrom": 0.075, "dopants": {"Nb": {"effective_coordination_number": 4.71, "oxygen_bond_angstrom": 1.936, "share_of_its_oxygens_on_Si": 0.18, "share_of_its_oxygens_on_Hf": 0.73}, "Sc": {"effective_coordination_number": 4.57, "oxygen_bond_angstrom": 2.043, "share_of_its_oxygens_on_Si": 0.38, "share_of_its_oxygens_on_Hf": 0.67}}, "Si_O_Si_bridges": 42, "oxygens_on_one_Si": 12, "O_O_bonds": 0}, "structure_from_the_learned_potentials": {"cell_angstrom": [10.5, 10.5, 29.0], "elements": "Si O Si O O O O Si Si Si O Si Si O O O O O Si O O O Si Si O O Si O O Si Si O Si O O O O O Si O O Si O O O O O Si Si O O O O Si Si O O O O O O Si Si O O O O Si O Si O O O Hf Hf O Hf Hf O Hf Hf O O O O O O O O O Hf Hf Hf O O O O O O O Hf Hf Hf Hf O O O O Hf O O O Hf O O Hf O O O O O Hf O O O O O Hf O O O O Hf O Hf Hf Hf Hf O O O O O Hf O Sc O O Nb O O Sc O O O O Sc O O Nb O O Sc Sc Sc O", "tags": "1111100100001101100111010101011000010011100001010010110000011100101110112221112112112111112221111212111212121111121222121121221211121111121112211111111111111111111111", "positions_angstrom": [[6.122, 6.107, 9.436], [7.926, 8.713, 11.384], [0.731, 4.163, 10.436], [3.307, 1.41, 12.084], [6.986, 0.294, 9.437], [4.228, 0.771, 5.952], [3.615, 0.023, 8.307], [0.696, 7.003, 9.877], [8.544, 1.323, 6.068], [1.654, 8.799, 6.572], [7.317, 7.693, 6.049], [6.32, 3.353, 6.104], [8.018, 5.098, 13.626], [7.559, 2.76, 10.076], [10.498, 6.438, 8.493], [6.706, 6.461, 10.873], [0.789, 5.723, 10.85], [3.289, 8.769, 6.403], [4.272, 9.977, 6.922], [9.304, 1.613, 14.899], [9.797, 9.887, 12.702], [8.306, 6.57, 12.91], [1.027, 1.058, 5.783], [6.229, 3.023, 9.185], [3.034, 5.487, 7.969], [5.107, 2.109, 9.99], [7.544, 6.204, 6.692], [10.406, 8.161, 10.65], [8.376, 9.32, 7.932], [5.875, 0.668, 10.54], [8.638, 3.11, 11.283], [3.107, 3.1, 7.078], [0.102, 6.146, 6.914], [7.594, 2.522, 5.519], [7.888, 10.376, 5.652], [9.659, 3.92, 10.325], [9.104, 5.886, 6.385], [1.35, 9.315, 8.114], [3.135, 0.059, 11.194], [9.524, 10.484, 10.076], [2.254, 7.396, 9.622], [2.081, 4.222, 7.613], [1.308, 1.248, 7.389], [0.946, 4.78, 6.606], [2.177, 1.953, 5.005], [1.516, 3.269, 11.539], [8.712, 1.345, 7.712], [2.79, 9.814, 13.835], [7.343, 9.203, 6.652], [6.665, 4.953, 6.112], [6.444, 0.992, 11.992], [1.139, 9.95, 5.525], [4.609, 10.131, 10.661], [3.37, 6.244, 9.378], [8.544, 0.18, 8.836], [5.803, 9.532, 7.044], [6.145, 2.661, 7.582], [0.892, 7.412, 6.264], [7.179, 6.339, 8.271], [6.553, 5.149, 14.359], [1.408, 3.735, 9.007], [9.442, 9.313, 11.241], [2.012, 0.276, 8.5], [4.918, 3.121, 5.267], [3.464, 5.18, 10.58], [10.025, 1.533, 5.423], [1.967, 0.475, 10.103], [7.223, 7.418, 12.047], [5.761, 4.534, 9.383], [3.613, 2.255, 5.778], [4.798, 6.981, 9.163], [10.482, 0.536, 16.992], [2.062, 9.603, 22.146], [9.068, 7.932, 23.276], [0.329, 5.495, 21.668], [0.319, 6.14, 19.758], [9.118, 2.574, 21.048], [9.58, 6.762, 15.772], [9.078, 4.506, 22.173], [3.607, 4.215, 18.445], [5.487, 7.313, 19.362], [7.319, 6.687, 23.404], [5.576, 5.768, 17.931], [7.154, 1.02, 20.784], [5.566, 1.54, 22.85], [5.188, 8.495, 16.151], [6.922, 8.647, 19.455], [7.425, 6.058, 19.711], [2.373, 5.761, 17.757], [5.44, 3.196, 18.884], [3.809, 0.204, 22.683], [7.31, 0.204, 22.695], [5.566, 7.94, 23.27], [3.854, 8.497, 19.261], [3.845, 3.612, 20.779], [9.174, 5.03, 14.736], [3.562, 0.184, 16.682], [3.821, 9.126, 23.986], [9.279, 6.584, 17.679], [9.069, 1.536, 22.866], [7.406, 0.092, 18.882], [1.442, 4.111, 15.988], [8.927, 10.145, 14.5], [3.829, 5.498, 21.666], [1.634, 0.377, 14.362], [2.068, 1.54, 22.848], [5.553, 2.025, 15.196], [2.057, 7.033, 21.469], [6.944, 4.43, 18.474], [3.928, 1.058, 20.752], [8.998, 9.407, 18.538], [7.569, 7.169, 15.653], [2.048, 2.676, 21.019], [5.579, 4.512, 22.163], [3.428, 3.775, 16.433], [0.308, 0.202, 22.693], [5.559, 7.032, 21.464], [3.818, 6.685, 23.407], [1.056, 6.024, 15.477], [0.314, 9.122, 23.995], [4.313, 10.323, 14.12], [5.57, 0.132, 16.005], [7.308, 9.125, 23.995], [0.03, 3.272, 17.041], [2.078, 4.51, 22.165], [0.319, 6.681, 23.413], [7.389, 3.606, 20.472], [7.334, 5.496, 21.666], [0.27, 3.572, 20.692], [7.024, 9.921, 14.657], [7.666, 0.679, 16.897], [5.568, 9.605, 22.134], [1.715, 10.044, 16.416], [7.843, 3.488, 17.032], [0.067, 0.073, 19.051], [9.179, 7.539, 19.392], [5.555, 2.611, 21.07], [2.065, 7.935, 23.275], [2.287, 2.918, 19.0], [0.457, 8.653, 19.747], [0.338, 1.066, 20.844], [9.071, 7.029, 21.468], [9.062, 9.599, 22.149], [1.975, 7.283, 19.235], [7.904, 4.013, 12.426], [2.717, 6.995, 16.064], [5.594, 0.253, 18.127], [3.753, 5.967, 19.75], [9.108, 2.062, 16.712], [9.521, 2.04, 12.075], [2.477, 8.617, 14.88], [3.79, 0.005, 18.874], [4.357, 6.103, 15.188], [1.315, 3.226, 14.328], [2.576, 9.455, 12.254], [1.773, 8.249, 17.381], [3.566, 3.427, 11.387], [9.934, 8.707, 15.392], [1.907, 0.134, 18.5], [5.903, 7.274, 14.944], [9.009, 1.607, 19.05], [4.497, 3.479, 13.118], [0.762, 1.934, 13.027], [4.945, 4.04, 14.939], [5.093, 1.496, 13.3], [6.009, 7.759, 13.089]]}, "structure_after_r2SCAN": {"cell_angstrom": [10.5, 10.5, 29.0], "elements": "Si O Si O O O O Si Si Si O Si Si O O O O O Si O O O Si Si O O Si O O Si Si O Si O O O O O Si O O Si O O O O O Si Si O O O O Si Si O O O O O O Si Si O O O O Si O Si O O O Hf Hf O Hf Hf O Hf Hf O O O O O O O O O Hf Hf Hf O O O O O O O Hf Hf Hf Hf O O O O Hf O O O Hf O O Hf O O O O O Hf O O O O O Hf O O O O Hf O Hf Hf Hf Hf O O O O O Hf O Sc O O Nb O O Sc O O O O Sc O O Nb O O Sc Sc Sc O", "tags": "1111100100001101100111010101011000010011100001010010110000011100101110112221112112112111112221111212111212121111121222121121221211121111121112211111111111111111111111", "positions_angstrom": [[6.114, 6.09, 9.424], [7.882, 8.73, 11.292], [0.739, 4.121, 10.431], [3.368, 1.408, 12.052], [6.983, 0.288, 9.405], [4.228, 0.771, 5.952], [3.615, 0.023, 8.307], [0.662, 6.981, 9.9], [8.544, 1.323, 6.068], [1.654, 8.799, 6.572], [7.317, 7.693, 6.049], [6.32, 3.353, 6.104], [8.155, 5.152, 13.512], [7.532, 2.759, 10.068], [10.498, 6.438, 8.493], [6.761, 6.399, 10.842], [0.707, 5.683, 10.859], [3.289, 8.769, 6.403], [4.272, 9.977, 6.922], [9.612, 1.526, 14.821], [9.709, 9.837, 12.749], [8.372, 6.66, 12.861], [1.027, 1.058, 5.783], [6.206, 3.019, 9.178], [3.034, 5.487, 7.969], [5.101, 2.086, 9.972], [7.544, 6.204, 6.692], [10.385, 8.153, 10.676], [8.376, 9.32, 7.932], [5.874, 0.65, 10.502], [8.658, 3.089, 11.224], [3.107, 3.1, 7.078], [0.102, 6.146, 6.914], [7.594, 2.522, 5.519], [7.888, 10.376, 5.652], [9.696, 3.79, 10.207], [9.104, 5.886, 6.385], [1.35, 9.315, 8.114], [3.15, 0.074, 11.149], [9.517, 10.492, 10.088], [2.224, 7.363, 9.66], [2.081, 4.222, 7.613], [1.308, 1.248, 7.389], [0.946, 4.78, 6.606], [2.177, 1.953, 5.005], [1.478, 3.258, 11.592], [8.712, 1.345, 7.712], [2.848, 9.8, 13.76], [7.343, 9.203, 6.652], [6.665, 4.953, 6.112], [6.465, 0.95, 11.954], [1.139, 9.95, 5.525], [4.614, 10.11, 10.624], [3.353, 6.228, 9.39], [8.544, 0.18, 8.836], [5.803, 9.532, 7.044], [6.145, 2.661, 7.582], [0.892, 7.412, 6.264], [7.179, 6.339, 8.271], [6.729, 5.172, 14.307], [1.471, 3.716, 9.028], [9.412, 9.315, 11.25], [2.012, 0.276, 8.5], [4.918, 3.121, 5.267], [3.429, 5.163, 10.593], [10.025, 1.533, 5.423], [1.97, 0.511, 10.094], [7.231, 7.422, 11.973], [5.725, 4.526, 9.36], [3.613, 2.255, 5.778], [4.784, 6.969, 9.202], [10.774, 0.484, 16.999], [2.333, 9.444, 22.04], [9.339, 7.772, 23.17], [0.6, 5.336, 21.562], [0.598, 5.975, 19.65], [9.381, 2.417, 20.952], [9.788, 6.698, 15.669], [9.349, 4.346, 22.068], [3.907, 4.091, 18.343], [5.747, 7.153, 19.246], [7.59, 6.528, 23.298], [5.82, 5.557, 17.838], [7.435, 0.833, 20.662], [5.837, 1.38, 22.745], [5.12, 8.312, 16.105], [7.128, 8.528, 19.296], [7.684, 5.915, 19.607], [2.672, 5.661, 17.632], [5.707, 3.02, 18.805], [4.08, 0.045, 22.577], [7.581, 0.044, 22.589], [5.837, 7.781, 23.164], [4.124, 8.346, 19.186], [4.117, 3.444, 20.706], [9.352, 5.039, 14.573], [3.738, 0.142, 16.644], [4.092, 8.967, 23.88], [9.545, 6.419, 17.576], [9.34, 1.376, 22.761], [7.68, -0.063, 18.694], [1.713, 4.139, 15.996], [8.933, 10.044, 14.617], [4.1, 5.339, 21.561], [1.753, 0.376, 14.357], [2.339, 1.38, 22.743], [5.761, 1.882, 15.101], [2.328, 6.874, 21.364], [7.207, 4.257, 18.389], [4.211, 0.898, 20.643], [9.269, 9.236, 18.461], [7.731, 7.113, 15.695], [2.314, 2.526, 20.901], [5.85, 4.353, 22.058], [3.699, 3.651, 16.372], [0.579, 0.042, 22.588], [5.83, 6.873, 21.358], [4.089, 6.526, 23.301], [1.263, 6.019, 15.445], [0.585, 8.962, 23.889], [4.387, 10.272, 14.047], [5.652, -0.002, 15.865], [7.579, 8.965, 23.889], [0.247, 3.26, 16.971], [2.349, 4.35, 22.059], [0.59, 6.522, 23.307], [7.657, 3.449, 20.377], [7.605, 5.337, 21.56], [0.532, 3.414, 20.591], [7.045, 9.517, 14.664], [8.07, 0.427, 16.662], [5.839, 9.445, 22.028], [1.916, 9.976, 16.367], [8.04, 3.287, 16.932], [0.33, -0.099, 19.011], [9.458, 7.361, 19.285], [5.824, 2.442, 20.965], [2.336, 7.776, 23.169], [2.548, 2.82, 18.898], [0.713, 8.482, 19.688], [0.574, 0.929, 20.757], [9.342, 6.869, 21.362], [9.333, 9.44, 22.043], [2.249, 7.151, 19.124], [7.991, 4.102, 12.31], [3.018, 7.011, 15.951], [5.875, 0.132, 17.942], [4.021, 5.815, 19.653], [9.42, 1.979, 16.648], [9.486, 2.035, 12.092], [2.547, 8.592, 14.794], [4.074, -0.142, 18.777], [4.542, 6.016, 15.079], [1.521, 3.244, 14.349], [2.582, 9.463, 12.194], [2.023, 8.173, 17.329], [3.515, 3.443, 11.453], [10.08, 8.669, 15.378], [2.176, -0.027, 18.532], [6.105, 7.254, 14.877], [9.246, 1.472, 18.922], [4.59, 3.471, 13.117], [0.666, 1.968, 13.173], [5.168, 4.011, 14.895], [5.123, 1.492, 13.235], [6.001, 7.688, 13.005]]}, "run_times": ["melt and quench of 2 cells with the learned potential PET-MAD, 64 runs (166 atoms): 2,977 to 4,756 s each on 4 vCPUs (AMD EPYC, Intel Xeon).", "r²SCAN relaxation, 128 runs (166 atoms): 106 to 1,069 s each on 16 vCPUs (AMD EPYC, Intel Xeon).", "HSE06 single point, 4 runs (166 atoms): 467 to 502 s each on 16 vCPUs (AMD EPYC)."]}